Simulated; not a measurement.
{"formula": "Sr4Mn3O10", "space_group": "Cmce", "property": "effective masses", "method": {"name": "r²SCAN+U without spin–orbit coupling or phonons, as the bare bands' conductivity masses, averaged over each edge's carriers at 300 K", "program": "The DFT code and BoltzTraP2 26.3.1"}, "notes": ["A carrier's mass is the harmonic mean over directions.", "The distance to the next band is the least at one k-point, among the states within 0.1 eV of the edge.", "The moments are held in their order, which a real crystal may have lost at 300 K. Another order, even of nearly the same energy, can halve or double a heavy mass.", "Values are capped at 50 mₑ. A heavier mass is only rough, and the interpolation's noise can make it far too light.", "These masses can depend strongly on the U, and with the same U two codes differed by a quarter in one of our tests. Real carriers in such a crystal may hop as small polarons, which are left out.", "Coordinates of k are in the reciprocal axes of the conventional cell.", "The remaining notes are on the crystal's structure and ground state.", "In our tests on oxides, the gap in r²SCAN with a U missed measured ones by 0.5 eV on average, and was about as often too wide as too narrow.", "r²SCAN+U can choose the wrong magnetic order, or give one to a crystal that really has none."], "caution": "Some of these results are doubtful; see the notes after them.", "structure": {"cell": {"a": 5.477, "b": 12.416, "c": 12.588}, "sites": [["Sr", "8f", 0, 0.0319, 0.358], ["Sr", "8f", 0, 0.2389, 0.1144], ["Mn", "4a", 0, 0, 0], ["Mn", "8f", 0, 0.1297, 0.8477], ["O", "8e", 0.25, 0.3825, 0.25], ["O", "8f", 0, 0.0364, 0.1461], ["O", "8f", 0, 0.2258, 0.3457], ["O", "16g", 0.2285, 0.1087, 0.9634]], "relaxed_in": "r²SCAN+U (U = 1.7 eV on Mn)", "starting_structure": "a measured one from the Crystallography Open Database"}, "values": {"electron_mass_mₑ": 13, "electron_masses_by_direction_mₑ": {"along c": 9.0, "along a": 9.7, "along b": "over 50"}, "electron_density_of_states_mass_mₑ": 14, "effective_density_of_conduction_states_at_300_K_per_cm3": 1.3e+21, "conduction_bottom_at": "near k = (0.16, 0, 0.5)", "distance_to_the_next_conduction_band_of_its_spin_eV": 0.0, "hole_mass_mₑ": 20, "hole_masses_by_direction_mₑ": {"along a": 9.3, "along c": 28, "along b": "over 50"}, "hole_density_of_states_mass_mₑ": 15, "effective_density_of_valence_states_at_300_K_per_cm3": 1.5e+21, "valence_top_at": "Γ", "distance_to_the_next_valence_band_of_its_spin_eV": 0.0}, "ground_state": {"method": "r²SCAN+U", "program": "dft", "energy_above_hull_meV_per_atom": 4, "magnetic_order": "antiferromagnetic"}, "notes_on_the_results": {"notes": ["Electrons, whose edge lies at a point near k = (0.16, 0, 0.5): 8.97 mₑ along c, 9.71 along a and 79 along b, with a harmonic mean of 13.2. Their density-of-states mass, with all bands and valleys, is 13.9 mₑ. At the edge's own wavevector, the next band of its spin lies 0.10 eV higher. Among the states within 0.1 eV of the edge, that vertical distance falls to zero.", "Holes, whose edge lies at Γ: 9.34 mₑ along a, 28.2 along c and 100 along b, with a harmonic mean of 19.7. Their density-of-states mass, with all bands and valleys, is 15.3 mₑ. At the edge's own wavevector, the next band of its spin lies 0.06 eV lower. Among the states within 0.1 eV of the edge, that vertical distance falls to zero.", "HSE06 puts the conduction bottom at Γ, so the electrons' masses may differ from these.", "The remaining notes are on the crystal's structure and ground state.", "In rougher runs, whose k-points may differ, another magnetic order has nearly the lowest one's energy, and a gap in r²SCAN+U that is about 0.5 eV narrower."], "on_the_method": {"known_error": "We have no test on magnets or on bands as narrow as its electrons' and holes', whose masses depend strongly on the functional and the U, and whose real carriers often hop as small polarons."}}, "run_times": {"this_property": ["r²SCAN+U single point with band energies, 6 runs (34 atoms, 120 k-points, spin-polarised): from 26 s (bands at 2 k-points) to 2.8 min (bands at 320 k-points) on 16 vCPUs (AMD EPYC), summing to 8.5 min.", "BoltzTraP2, band interpolation and Boltzmann transport (34 atoms, 32 bands, 315 irreducible k-points): 14 s on 4 vCPUs (AMD EPYC).", "Together these used 2.3 vCPU-hours."]}}